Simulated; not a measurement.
{"material": "amorphous SiO₂/largely crystalline HfO₂ with an oxide layer of 75% Th and 25% Mo", "family": "dipole layers between amorphous silica and largely crystalline hafnia", "design": {"dopant": "Mo", "codopant": "Th", "share": 75}, "added_cations_1e14_per_cm2": {"Mo": 1.81, "Th": 5.44}, "method": "Learned potentials made this structure. NEP89 quenched the two films, and PET-MAD relaxed them, and then, with every mass set to 25 u, melted the middle of the stack at 5000 K, held it at 3200 K for 4.5 ps, cooled it to 1400 K in 9 ps and then to 100 K, and relaxed it. r²SCAN at 500 eV (PAW, Γ point, dipole correction) then relaxed it for up to 12 steps, towards 0.12 eV/Å. Atoms tagged 0 stayed where the potentials put them, and those tagged 2 moved as one body. The undoped stacks' and crystalline oxides' values were calculated beforehand in the DFT code, with the same PAW files. A threshold shift is the vacuum step of a blank, which is the same stack with a layer of HfO₂, less this stack's.", "check_against_measurements": "This method missed its check: for six elements, differences between mean shifts were 0.32 V off, where 0.25 was allowed and predicting no change gives 0.44. That supports a large change's direction, and not its size. The other quantities are unchecked. No measured shift was compared for Mo. No measured shift was compared for Th.", "limits": "There is no silicon channel, gate metal or fixed charge, and the layer was put at the interface by hand. The potentials have no explicit long-range electrostatics. PET-MAD's energies favour large dipoles more than r²SCAN's do, so it probably exaggerates differences between layers. The slab's free faces can set its gap. The melt's height is fixed by an assumed volume for each oxide, which the added thickness mostly repeats.", "note": "This is one small glass. Its step scatters from glass to glass by 0.6 to 1.2 V, depending on the layer, so only the mean of many is a prediction. A state's shares are as the DFT code divides it among the atoms, and another division would give other shares.", "zero_of_the_shifts": "The blank only adds HfO₂ to HfO₂, which should shift nothing, yet its vacuum step lies 0.26 ± 0.05 V from that of the stack with no layer, for an unknown cause. So the zero of these shifts is unsure by about that much, and those from the blank were mostly more negative than the measured ones.", "threshold_shift_of_all_cells_V": {"mean": -0.302, "standard_error": 0.068, "cells": 125, "mean_from_the_stack_with_no_layer": -0.033}, "r2SCAN": {"vacuum_step_hafnia_less_silica_eV": -1.385, "slab_gap_eV": 2.953, "highest_filled_state_shares": {"Si": 0.0, "O": 0.93, "Hf": 0.03, "Th": 0.03, "Mo": 0.0}, "lowest_empty_state_shares": {"Si": 0.0, "O": 0.39, "Hf": 0.01, "Th": 0.04, "Mo": 0.55}, "threshold_shift_V": -0.216, "largest_force_left_eV_per_angstrom": 0.565, "dopants": {"Mo": {"effective_coordination_number": 3.92, "oxygen_bond_angstrom": 1.769, "share_of_its_oxygens_on_Si": 0.12, "share_of_its_oxygens_on_Hf": 0.12}, "Th": {"effective_coordination_number": 5.94, "oxygen_bond_angstrom": 2.347, "share_of_its_oxygens_on_Si": 0.34, "share_of_its_oxygens_on_Hf": 0.48}}, "Si_O_Si_bridges": 43, "oxygens_on_one_Si": 10, "O_O_bonds": 0}, "structure_from_the_learned_potentials": {"cell_angstrom": [10.5, 10.5, 30.0], "elements": "Si Si Si Si O Si O O O O O O O O Si O Si O O O O Si Si O Si O Si Si O Si O Si O O Si O O Si Si O Si O O O Si O Si O O O O O O O O Si O O O Si O O O O O O Si O O O Si O O O O Hf Hf Hf O O Hf O Hf O Hf O O Hf O O Hf Hf O O Hf Hf O O Hf Hf O O O O Hf O O Hf O Hf O O Hf O O O O O O O Hf O O O O Hf Hf O O O O O Hf Hf O O O O O O O O Hf Hf O Th O O O O Th O Mo O O O O O O Th O Mo O O O O Th Th O Th", "tags": "10110101010010101001100110010000001010010001110011011111001011010101111012222222211112211112212111111122111221212121221211121121221112221212222211111111111111111111111111", "positions_angstrom": [[5.103, 10.302, 12.069], [0.029, 0.477, 6.346], [3.332, 2.046, 12.906], [2.073, 2.243, 10.125], [0.359, 4.674, 5.706], [10.028, 3.608, 10.922], [9.82, 3.483, 7.729], [7.916, 1.547, 11.82], [0.684, 6.24, 7.916], [6.611, 9.875, 11.698], [0.181, 1.954, 5.694], [3.672, 9.9, 7.998], [0.022, 7.33, 10.21], [10.15, 7.222, 5.718], [4.526, 3.831, 9.64], [7.643, 7.976, 5.795], [10.354, 6.036, 9.284], [6.54, 6.491, 7.594], [8.519, 3.264, 5.426], [4.28, 10.034, 10.685], [1.402, 8.253, 12.22], [5.299, 6.483, 8.605], [2.772, 0.63, 7.396], [2.62, 1.568, 11.517], [8.046, 0.031, 11.39], [7.267, 3.893, 7.648], [9.726, 9.904, 8.867], [4.204, 5.168, 13.35], [4.418, 3.445, 8.097], [9.18, 8.419, 6.222], [9.658, 9.838, 5.546], [4.358, 3.107, 6.527], [4.987, 6.878, 5.515], [2.139, 1.494, 8.624], [2.015, 7.442, 13.536], [1.559, 10.446, 6.554], [4.741, 9.351, 13.318], [0.732, 6.16, 6.286], [6.57, 6.749, 6.005], [5.136, 7.988, 9.228], [3.713, 6.039, 6.178], [9.44, 8.628, 7.841], [3.912, 6.239, 7.782], [5.516, 2.916, 10.49], [3.928, 9.062, 9.417], [4.401, 5.259, 14.966], [8.556, 4.02, 8.603], [9.779, 0.637, 7.79], [4.837, 1.318, 12.715], [0.996, 6.721, 14.577], [2.232, 6.563, 5.785], [0.498, 2.374, 10.538], [5.245, 5.326, 9.736], [9.144, 9.958, 12.501], [8.59, 3.302, 10.028], [1.162, 8.41, 10.601], [7.074, 5.351, 5.355], [8.817, 5.601, 8.926], [9.347, 3.936, 12.315], [9.993, 3.36, 6.117], [0.35, 4.828, 10.236], [4.149, 10.35, 15.867], [3.708, 4.437, 5.83], [0.517, 9.747, 9.87], [3.584, 1.677, 6.438], [5.621, 5.167, 12.627], [7.146, 3.866, 6.023], [2.953, 3.63, 10.076], [2.589, 8.24, 9.852], [8.486, 10.168, 9.882], [4.212, 9.082, 14.815], [5.812, 2.971, 5.793], [7.442, 0.129, 17.47], [0.738, 6.505, 24.592], [7.741, 6.504, 24.585], [4.241, 10.386, 23.115], [5.99, 2.55, 24.215], [7.74, 10.388, 23.116], [5.99, 4.021, 22.822], [9.493, 6.549, 22.63], [9.49, 2.55, 24.222], [10.074, 3.761, 15.527], [4.16, 9.304, 19.406], [3.485, 3.679, 13.096], [0.835, 9.334, 19.25], [5.992, 6.548, 22.629], [9.491, 4.021, 22.831], [4.455, 4.296, 19.262], [0.789, 0.122, 20.986], [2.577, 8.056, 18.973], [7.959, 9.172, 18.74], [7.741, 5.135, 23.112], [7.736, 3.698, 24.642], [0.648, 5.373, 20.915], [0.741, 5.137, 23.118], [7.792, 4.075, 19.351], [4.217, 0.1, 21.021], [4.272, 7.893, 20.855], [0.579, 4.14, 18.93], [2.439, 1.458, 20.569], [0.861, 2.631, 20.377], [6.206, 5.546, 19.013], [2.487, 1.301, 22.632], [2.489, 9.274, 22.831], [9.435, 1.456, 20.433], [9.371, 2.854, 18.918], [4.218, 5.23, 17.46], [0.738, 10.388, 23.118], [5.992, 1.298, 22.632], [6.078, 6.91, 20.554], [2.487, 6.552, 22.634], [7.693, 2.654, 20.797], [4.24, 5.136, 23.114], [7.55, 4.002, 17.079], [4.242, 6.502, 24.588], [2.467, 0.23, 18.896], [9.489, 9.272, 22.826], [4.241, 3.695, 24.64], [5.26, 0.445, 18.782], [5.991, 9.27, 22.825], [5.963, 1.466, 20.456], [7.578, 0.149, 20.726], [7.776, 5.401, 20.998], [0.74, 1.255, 24.593], [0.903, 9.337, 17.081], [9.56, 6.74, 20.5], [2.49, 2.55, 24.218], [7.831, 7.933, 20.477], [7.739, 8.946, 24.643], [0.737, 8.948, 24.643], [0.801, 7.89, 20.766], [4.405, 5.416, 20.939], [2.464, 6.651, 20.518], [2.489, 7.8, 24.219], [4.241, 8.945, 24.642], [0.74, 3.698, 24.645], [9.387, 5.395, 18.937], [7.74, 1.255, 24.592], [2.499, 4.898, 19.337], [4.24, 1.253, 24.587], [2.49, 4.022, 22.829], [9.49, 1.301, 22.636], [5.991, 7.798, 24.215], [9.489, 7.799, 24.216], [2.546, 1.587, 14.253], [7.02, 3.5, 12.024], [5.142, 8.008, 15.566], [9.816, 7.999, 18.774], [10.329, 0.778, 15.001], [2.687, 8.578, 14.541], [5.876, 1.362, 16.786], [4.067, 2.638, 20.418], [8.416, 4.176, 15.498], [5.816, 8.237, 18.794], [7.464, 0.504, 14.748], [7.901, 7.746, 17.245], [6.058, 2.908, 18.86], [7.391, 3.222, 14.41], [8.233, 5.936, 15.288], [10.277, 7.336, 16.505], [3.123, 6.357, 12.974], [9.01, 10.342, 14.32], [9.147, 8.756, 15.026], [1.422, 2.873, 17.459], [3.886, 2.455, 16.686], [9.608, 10.492, 19.073], [6.104, 6.522, 16.751], [2.006, 0.86, 16.336], [1.001, 5.579, 17.281], [2.605, 4.426, 16.136]]}, "structure_after_r2SCAN": {"cell_angstrom": [10.5, 10.5, 30.0], "elements": "Si Si Si Si O Si O O O O O O O O Si O Si O O O O Si Si O Si O Si Si O Si O Si O O Si O O Si Si O Si O O O Si O Si O O O O O O O O Si O O O Si O O O O O O Si O O O Si O O O O Hf Hf Hf O O Hf O Hf O Hf O O Hf O O Hf Hf O O Hf Hf O O Hf Hf O O O O Hf O O Hf O Hf O O Hf O O O O O O O Hf O O O O Hf Hf O O O O O Hf Hf O O O O O O O O Hf Hf O Th O O O O Th O Mo O O O O O O Th O Mo O O O O Th Th O Th", "tags": "10110101010010101001100110010000001010010001110011011111001011010101111012222222211112211112212111111122111221212121221211121121221112221212222211111111111111111111111111", "positions_angstrom": [[5.066, 10.092, 11.954], [0.029, 0.477, 6.346], [3.364, 1.842, 12.863], [2.076, 2.213, 10.127], [0.359, 4.674, 5.706], [10.022, 3.568, 10.941], [9.82, 3.483, 7.729], [8.109, 1.328, 11.785], [0.684, 6.24, 7.916], [6.546, 9.795, 11.447], [0.181, 1.954, 5.694], [3.672, 9.9, 7.998], [-0.018, 7.323, 10.192], [10.15, 7.222, 5.718], [4.519, 3.81, 9.636], [7.643, 7.976, 5.795], [10.35, 6.019, 9.284], [6.54, 6.491, 7.594], [8.519, 3.264, 5.426], [4.111, 9.917, 10.665], [1.517, 8.173, 12.113], [5.299, 6.483, 8.605], [2.772, 0.63, 7.396], [2.589, 1.467, 11.492], [8.032, -0.151, 11.264], [7.267, 3.893, 7.648], [9.726, 9.904, 8.867], [4.261, 4.992, 13.175], [4.418, 3.445, 8.097], [9.18, 8.419, 6.222], [9.658, 9.838, 5.546], [4.358, 3.107, 6.527], [4.987, 6.878, 5.515], [2.139, 1.494, 8.624], [2.102, 7.17, 13.292], [1.559, 10.446, 6.554], [4.845, 9.001, 13.108], [0.732, 6.16, 6.286], [6.57, 6.749, 6.005], [5.12, 7.975, 9.228], [3.713, 6.039, 6.178], [9.44, 8.628, 7.841], [3.912, 6.239, 7.782], [5.48, 2.818, 10.433], [3.864, 8.993, 9.355], [4.388, 5.09, 14.782], [8.556, 4.02, 8.603], [9.779, 0.637, 7.79], [4.828, 1.069, 12.658], [1.028, 6.374, 14.166], [2.232, 6.563, 5.785], [0.506, 2.363, 10.53], [5.241, 5.301, 9.721], [9.063, 9.435, 12.183], [8.598, 3.277, 10.016], [1.157, 8.372, 10.526], [7.074, 5.351, 5.355], [8.817, 5.601, 8.926], [9.314, 3.818, 12.339], [9.993, 3.36, 6.117], [0.314, 4.82, 10.27], [4.253, 9.918, 15.615], [3.708, 4.437, 5.83], [0.499, 9.747, 9.887], [3.584, 1.677, 6.438], [5.711, 4.987, 12.526], [7.146, 3.866, 6.023], [2.954, 3.602, 10.104], [2.51, 8.148, 9.668], [8.405, 10.12, 9.73], [4.402, 8.637, 14.609], [5.812, 2.971, 5.793], [7.766, -0.767, 17.181], [1.006, 5.349, 24.138], [8.009, 5.349, 24.131], [4.509, 9.23, 22.66], [6.258, 1.395, 23.761], [8.008, 9.232, 22.662], [6.258, 2.865, 22.368], [9.761, 5.394, 22.175], [9.758, 1.394, 23.767], [10.085, 2.467, 14.95], [4.396, 8.238, 18.969], [3.578, 3.465, 13.041], [1.098, 8.227, 18.876], [6.26, 5.393, 22.175], [9.759, 2.866, 22.377], [4.76, 3.191, 18.632], [1.092, -0.996, 20.562], [2.814, 6.997, 18.531], [8.221, 8.238, 18.444], [8.009, 3.98, 22.658], [8.004, 2.542, 24.188], [0.928, 4.242, 20.432], [1.009, 3.982, 22.663], [8.078, 2.978, 18.974], [4.463, -1.007, 20.585], [4.507, 6.788, 20.403], [0.808, 3.102, 18.501], [2.738, 0.402, 20.128], [1.134, 1.536, 19.953], [6.534, 4.436, 18.522], [2.755, 0.146, 22.178], [2.757, 8.118, 22.377], [9.768, 0.418, 20.031], [9.673, 1.794, 18.521], [4.446, 4.684, 17.212], [1.006, 9.232, 22.664], [6.26, 0.142, 22.178], [6.304, 5.762, 20.099], [2.755, 5.397, 22.18], [8.017, 1.519, 20.421], [4.508, 3.981, 22.659], [7.866, 2.666, 16.747], [4.51, 5.347, 24.133], [2.699, -0.816, 18.443], [9.758, 8.117, 22.372], [4.509, 2.54, 24.186], [5.516, -0.624, 18.372], [6.259, 8.115, 22.371], [6.225, 0.372, 20.061], [7.809, -1.008, 20.28], [8.033, 4.283, 20.581], [1.008, 0.1, 24.138], [1.006, 8.348, 16.717], [9.801, 5.659, 20.069], [2.758, 1.394, 23.764], [8.055, 6.802, 20.067], [8.007, 7.791, 24.188], [1.005, 7.792, 24.189], [1.083, 6.745, 20.344], [4.63, 4.293, 20.451], [2.771, 5.513, 20.033], [2.757, 6.645, 23.765], [4.509, 7.789, 24.187], [1.009, 2.542, 24.191], [9.615, 4.35, 18.504], [8.009, 0.1, 24.137], [2.75, 3.778, 18.748], [4.508, 0.098, 24.132], [2.758, 2.867, 22.374], [9.758, 0.146, 22.181], [6.259, 6.643, 23.761], [9.757, 6.644, 23.761], [2.68, 1.438, 14.277], [7.025, 3.24, 11.959], [5.428, 7.654, 15.336], [10.025, 6.973, 18.419], [10.524, -0.321, 14.668], [2.848, 8.163, 14.401], [6.224, 0.535, 16.54], [4.341, 1.562, 19.967], [8.529, 3.128, 15.146], [6.046, 7.183, 18.4], [7.582, -0.254, 14.532], [8.102, 6.922, 16.847], [6.399, 1.81, 18.565], [7.134, 2.509, 14.169], [8.494, 4.93, 15.188], [10.294, 6.372, 16.105], [3.222, 6.15, 12.654], [9.05, 9.443, 14.031], [9.043, 7.767, 14.484], [1.654, 1.822, 17.042], [4.427, 2.12, 16.816], [9.908, 9.466, 18.687], [6.171, 5.838, 16.372], [1.947, -0.157, 16.055], [1.084, 4.52, 16.732], [2.921, 3.56, 15.87]]}, "run_times": ["melt and quench of 2 cells with the learned potential PET-MAD, 64 runs (170 atoms): 2,316 to 6,025 s each on 4 vCPUs (AMD EPYC, Intel Xeon).", "r²SCAN relaxation, 127 runs (170 atoms): 137 to 1,621 s each on 16 vCPUs (AMD EPYC, Intel Xeon).", "HSE06 single point, 4 runs (170 atoms): 528 to 2,302 s each on 16 vCPUs (AMD EPYC, Intel Xeon)."]}